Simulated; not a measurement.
{"formula": "Ga3BN4", "space_group": "Cm", "property": "second-order optical susceptibility", "method": {"name": "r²SCAN perturbation theory to third order, for the electrons at low frequency with the ions held", "program": "The DFT code, with our own scripts for the figures over directions", "known_error": "In our tests on 17 crystals with gaps over 1.5 eV in r²SCAN, a main entry was typically 15% from the one measured with infrared light and at worst 3 times it, in NaNO₂, and small entries were far rougher."}, "notes": ["The response has local fields but no excitons, and keeps r²SCAN's own gap, which is about 2.8 eV on its k-mesh, though a mesh can miss the band edges.", "d is half of χ⁽²⁾, in Voigt's notation with x along a, y along b and z normal to both. Symmetry, and Kleinman's at low frequency, gives the entries that aren't listed, and all change sign in the inverted crystal.", "A powder's d is Kurtz and Perry's root mean square over orientations, which ignores phase matching. The largest d is a size, without its sign.", "Miller's ratio is the powder's d over the cube of the mean linear susceptibility.", "The remaining notes are on the crystal's structure and ground state.", "The gap in r²SCAN is typically 20 to 30% too narrow, by our tests."], "caution": "Some of these results are doubtful; see the notes after them.", "values": {"powder_d_pm_per_V": 2.35, "largest_d_with_pump_and_harmonic_polarised_alike_pm_per_V": 4.97, "light_polarised_for_that_d": "at θ = 38° from z and φ = 180° from x", "d_pm_per_V": {"d31": -2.5, "d33": -2.34, "d13": 1.58, "d32": 1.4, "d11": -0.98, "d12": 0.58}, "refractive_indices_for_light_polarised": {"at θ = 62° from z and φ = 180° from x": 2.304, "along b": 2.311, "at θ = 28° from z and φ = 0° from x": 2.351}, "miller_ratio_pm_per_V": 0.028}, "structure": {"cell": {"a": 11.122, "b": 3.045, "c": 5.264, "beta": 117}, "sites": [["Ga", "2a", 0, 0, 0], ["Ga", "2a", 0.2404, 0, 0.5795], ["Ga", "2a", 0.4822, 0, 0.4809], ["B", "2a", 0.7351, 0, 0.0501], ["N", "2a", 0.0517, 0, 0.3894], ["N", "2a", 0.2871, 0, 0.256], ["N", "2a", 0.5748, 0, 0.8993], ["N", "2a", 0.8011, 0, 0.8373]], "relaxed_in": "r²SCAN", "starting_structure": "an ordered model of a disordered alloy, made by putting other elements into a structure from the Materials Project or the Crystallography Open Database and relaxing it with the learned potential PET-OMat"}, "ground_state": {"method": "r²SCAN", "program": "dft", "energy_above_hull_meV_per_atom": 271, "magnetic_order": "none"}, "notes_on_the_results": {"notes": ["A vibration at Γ is imaginary, at 175i cm⁻¹, so in r²SCAN the crystal would distort, unless zero-point motion or heat holds it. The values are for the structure as it stands.", "The remaining notes are on the crystal's structure and ground state.", "Another structure of this formula, one from the Materials Project in space group P-43m, lies 45 meV per atom below the crystal."]}, "run_times": {"this_property": ["r²SCAN DFPT Raman tensors and χ⁽²⁾ with their ground state (8 atoms, 320 k-points, 1,008-point k-mesh for the density and further k-points of its own for the field's response): 67 s on 16 vCPUs (AMD EPYC)."]}}